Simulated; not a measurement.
{"formula": "La2O2S", "space_group": "P-3m1", "property": "relaxed structure and ground state", "method": {"name": "vdW-DF3-opt2", "program": "VASP 6.6.1", "in_general": "The crystal is relaxed with density functional theory in VASP, a plane-wave PAW code, using vdW-DF3-opt2, a nonlocal van der Waals functional, with spin. DFT starts from a learned potential's guess (PET-MAD or PET-OMat) where that lies near the starting structure, and from the starting structure too where the guess goes far. A few collinear magnetic orders are tried wherever a moment survives, and the relaxation keeps the starting symmetry unless such an order lowers it. All this is at 0 K, for perfectly ordered crystals, without zero-point energy, spin–orbit coupling or a Hubbard U. VASP gives the energies, forces and stresses, and our own optimiser moves the atoms and the cell, with the stress corrected for the finite cutoff."}, "structure": {"cell": {"a": 4.037, "c": 6.914}, "sites": [["La", "2d", "1/3", "2/3", 0.2796], ["O", "2d", "1/3", "2/3", 0.6286], ["S", "1a", 0, 0, 0]], "relaxed_in": "vdW-DF3-opt2", "starting_structure": "a measured one from the Crystallography Open Database", "before_relaxation": {"space_group": "P-3m1", "cell": {"a": 4.049, "c": 6.939}, "sites": [["La", "2d", "1/3", "2/3", 0.2793], ["O", "2d", "1/3", "2/3", 0.6287], ["S", "1a", 0, 0, 0]]}}, "values": {"volume_Å3_per_atom": 19.52, "density_g_per_cm3": 5.82, "formation_energy_eV_per_atom": -3.344, "band_gap_eV": 2.96, "least_direct_gap_eV": 3.09, "magnetic_order": "none"}, "measured": ["Measured at an unlisted temperature: a = 4.049 Å and c = 6.939 Å (Morosin, Acta Crystallographica B 29, 2647, 1973; COD 2106402). The relaxed volume is 0.9% smaller. In the measured cell, the relaxed fractional coordinates put every atom within 0.01 Å of its measured place."], "notes_on_the_results": {"notes": ["Relaxed La₂O₂S: space group P-3m1, 5 atoms in the primitive cell, 19.52 Å³ per atom, 5.82 g/cm³", "Neighbours: La has 4 O (1 at 2.41 and 3 at 2.42 Å) and 3 S at 3.03 Å. O has 4 La (1 at 2.41 and 3 at 2.42 Å). S has 6 La at 3.03 Å. The shortest La–La distance is 3.84 Å.", "Formation energy: −3.344 eV per atom, from double hcp La (space group P6_3/mmc), O₂ molecules and orthorhombic S₈ (space group Fddd).", "Magnetism: no moments survive from a start with parallel spins.", "Band gap (vdW-DF3-opt2): 2.96 eV, indirect, from A to K. The least direct gap is 3.09 eV, at Γ."]}, "run_times": {"this_calculation": ["VASP, vdW-DF3-opt2 single point, 2 runs (5 atoms): 56 s (75 k-points, spin-polarised, light settings) and 57 s (243 k-points) on 16 vCPUs.", "The learned potential PET-OMat, finite-difference Hessian to precondition DFT's relaxation (5 atoms): 10 s on 4 vCPUs (Intel Xeon).", "VASP, vdW-DF3-opt2 relaxation (5 atoms, 75 k-points, 3 steps): 71 s on 16 vCPUs (Intel Xeon).", "VASP, vdW-DF3-opt2 single point with band energies (5 atoms, 144 k-points, bands at 106 k-points): 49 s on 16 vCPUs (AMD EPYC).", "Together these used 63 vCPU-minutes."]}}